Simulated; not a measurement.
{"formula": "SrPtGe2", "space_group": "R-3m", "property": "orbital make-up of the electronic states", "method": {"name": "r²SCAN, with Löwdin's projections of the states", "program": "our DFT code", "known_error": "In our tests on 61 crystals, our DFT code and VASP agreed within 0.05 eV on a centre and 1 point on a share nine times in ten, but another choice of orbitals often changes a share by 10 to 60% of itself, and typically moves a centre by 0.1 eV, or by 0.3 for an early metal's d and 0.7 for a metal's p."}, "notes": ["Our DFT code projects the states on free atoms' orbitals, made orthogonal by Löwdin's method, and our own script averages over energy, so counts and shares are approximate.", "A shell's centre is the mean energy of the middle 80% of its filled states, over all its element's atoms, and its marks are the means around their 10% and 90% points. Its count includes its share of the bonds, so a formally empty shell has one too.", "Energies are from the Fermi level, and states are counted down to −12 eV, or −17 for Ge 4s and Ge 4p. A shell may have gaps between its marks, so its centre is a mean and needn't be a level. Weight in a distant band can pull a mark far out, and the centre too.", "Densities of states are of both spins, and are converged to about 5%, except beside narrow peaks and in dips. Those at the Fermi level are averaged over about 0.1 eV, so beside a steep edge they take in its tail.", "The rest of the states lies in shells that aren't named, such as most elements' outer s, or in no orbital, as between the atoms. Most metals' empty p shells aren't projected on, so their neighbours' counts and shares take in part of that weight.", "The empty d shell of Sr is projected on for the shares, and not for the counts.", "The d shell of Sr is wide enough to take in part of the neighbours' states, so its weight at the Fermi level can be too high.", "These states are calculated without spin–orbit coupling, which would split Pt 5d."], "values": {"filled_shells": {"Pt 5d": {"electrons_per_atom": 9.0, "centre_eV": -3.79, "lower_mark_eV": -5.9, "upper_mark_eV": -1.9}, "Ge 4s": {"electrons_per_atom": 1.6, "centre_eV": -8.54, "lower_mark_eV": -11.1, "upper_mark_eV": -2.9}, "Ge 4p": {"electrons_per_atom": 3.0, "centre_eV": -3.1, "lower_mark_eV": -6.9, "upper_mark_eV": -0.7}}, "states_at_the_fermi_level_per_eV_per_atom": 0.3, "mean_states_per_eV_per_atom_in_ranges_from_the_fermi_level": {"−1.5 to 0 eV": 0.52, "−0.3 to 0 eV": 0.31, "0 to 0.3 eV": 0.29, "0 to 1.5 eV": 0.29}, "shares_at_the_fermi_level_percent": {"Ge 4p": 50, "Sr 4d": 24, "Pt 5d": 13, "Ge 4s": 6, "the rest": 7}, "states_at_the_fermi_level_per_eV_per_atom_of_its_element": {"Sr 4d": 0.29, "Pt 5d": 0.16, "Ge 4s": 0.036, "Ge 4p": 0.3}}, "structure": {"cell": {"a": 4.231, "c": 16.907}, "sites": [["Sr", "3a", 0, 0, 0], ["Pt", "3b", 0, 0, 0.5], ["Ge", "6c", 0, 0, 0.2144]], "relaxed_in": "r²SCAN", "starting_structure": "a calculated one from the Alexandria database"}, "ground_state": {"method": "r²SCAN", "program": "our DFT code", "energy_above_hull_meV_per_atom": 45, "magnetic_order": "none"}, "notes_on_the_results": {"notes": ["Within 1.5 eV of the Fermi level the density of states, per eV and atom and averaged over about 0.1 eV, is highest (0.88) at −1.00 eV. It stays above half of that from −1.58 to −0.73 eV, which reaches beyond those 1.5 eV. Within 1.5 eV of the Fermi level it is lowest (0.23) at +0.60 eV.", "The remaining notes are on the crystal's structure and ground state.", "The crystal lies 45 meV per atom above another structure of this formula, one built by analogy with a form of SrNiGe₂, in space group Cmcm."]}, "run_times": {"this_property": ["Our DFT code, r²SCAN single point with density of states, 2 runs (4 atoms, 10×10×10 k-mesh, 18×18×18 k-mesh for the density of states): 12 to 13 s each on 16 vCPUs (Intel Xeon).", "Of these, the runs added for the analysis of the shells (methods run: r²SCAN) used 3.5 vCPU-minutes.", "Of these, the runs added for the analysis of the Fermi level (methods run: r²SCAN) used 3.2 vCPU-minutes.", "A calculation may also rest on runs that weren't added for it."]}}